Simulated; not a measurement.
{"formula": "LaUO2Cl2", "space_group": "P4mm", "property": "lattice thermal conductivity", "of": {"temperature_K": 300}, "method": {"name": "the phonons' Boltzmann equation with three-phonon, four-phonon and isotope scattering but none by spins, and wave-like tunnelling between branches, on forces from r²SCAN+U", "program": "The DFT code, phono3py 4.13 and FourPhonon 1.3, with our own scripts for the force constants", "known_error": "In our test of r²SCAN near 300 K on 44 crystals that are bonded in three dimensions, it lay typically 13% above single crystals' measured values and 50% above polycrystals', and one in ten was off by a factor of 2. None of those was a metal or a magnet, or held hydrogen."}, "notes": ["The crystal is taken as perfectly ordered, and any mixing of its elements on one kind of site, as in a solid solution, would usually lower the conductivity, and greatly if their masses differ widely.", "The conductivity is a mean over directions, for the perfect lattice as it is at 0 K, whether or not that survives to this temperature.", "The force constants were fitted to the forces in 76 randomly displaced supercells, with Born charges found by perturbation theory with PBEsol+U, on the crystal as relaxed in that, with a U of 4 eV on uranium.", "The forces are those of the antiferromagnetic state that was calculated, at 0 K. Heat that the spins carry is left out, and so is their scattering of phonons. That scattering would lower the lattice's part, above all where the spins are disordered. In our test at 300 K, MnF₂, MnO and MnTe, and NiO and Fe₂O₃ with a U, came out at 0.7 to 1.4 times their measured conductivities, but Cr₂O₃ at 3.4 times.", "The strongest bonds set the cubic forces' share, which says little of a loosely held atom.", "The carriers' medians are weighted by the heat that each mode carries, and that of the free path needn't be the product of the other two. These medians follow whichever modes still carry the heat, so more scattering can raise them.", "The carriers' speed along a direction is only its part that way, and the figures that name no direction are of the mean.", "Branches are counted from the lowest at each wavevector.", "The phonons' mesh has 2,025 wavevectors, and a listed mode's share of the heat is that of all its equivalent wavevectors together. The modes nearest Γ also stand for the longer waves that the mesh misses, so their shares, and those of the lowest frequencies, depend on the mesh.", "Tunnelling between branches is in the conductivity, and is left out of the shares of the heat and of the medians.", "An element's sites are numbered in the order in which the structure lists them.", "The heat capacity and the diffusivity too are the vibrations' alone.", "Wavevectors q are in the reciprocal axes of the conventional cell.", "The vibrations are calculated without spin–orbit coupling, which can shift them with such heavy atoms.", "The remaining notes are on the crystal's structure and ground state.", "The ground state's moments on uranium are the spins alone, without the orbital moments that spin–orbit coupling brings. The real moments on uranium, and their order, may be quite different, or they may vanish.", "In our tests on UO₂, CeO₂ and CeF₃, the gap in r²SCAN+U was about 1 to 3 eV too narrow (against the measured gaps in Chen and Kaltsoyannis, J. Phys. Chem. C 126, 11426, 2022; Lukens et al., Chemical Science, 2023; and Itoh et al., Journal of Luminescence, 2009).", "With spin–orbit coupling a gap in r²SCAN+U is usually too narrow, so it needn't be nearer the real one than the gap without.", "r²SCAN+U can choose the wrong magnetic order, or give one to a crystal that really has none."], "values": {"conductivity_W_per_m_K": 3.4, "conductivity_by_axis_W_per_m_K": {"a": 4.3, "b": 4.3, "c": 1.6}, "isotopically_pure_conductivity_W_per_m_K": 3.4, "conductivity_in_100_nm_grains_W_per_m_K": 2.9, "conductivity_by_axis_within_one_100_nm_grain_W_per_m_K": {"a": 3.7, "b": 3.7, "c": 1.2}, "frequency_below_which_heat_is_carried_in_100_nm_grains_cm-1": {"50%": 76, "90%": 361}, "percent_of_heat_by_the_lowest_three_branches_in_100_nm_grains": 60, "lattice_thermal_diffusivity_mm2_per_s": 1.8, "isochoric_heat_capacity_MJ_per_m3_K": 1.93, "heat_carriers": {"median_free_path_nm": 8.9, "median_speed_km_per_s": 2.2, "median_lifetime_ps": 4.8, "percent_of_heat_capacity_that_carries_half_the_heat": 4.6}, "heat_carriers_along_the_best_direction": {"median_speed_km_per_s": 2.0, "median_lifetime_ps": 4.4, "percent_of_heat_capacity_that_carries_half_the_heat": 3.3}, "heat_carriers_along_the_worst_direction": {"median_speed_km_per_s": 1.6, "median_lifetime_ps": 11, "percent_of_heat_capacity_that_carries_half_the_heat": 0.41}, "frequency_below_which_heat_is_carried_cm-1": {"50%": 66, "90%": 348}, "percent_of_heat_by_frequency_cm-1": {"0 to 50": 38, "50 to 100": 28, "100 to 150": 8, "150 to 200": 5, "200 to 250": 1, "250 to 300": 4, "300 to 350": 6, "350 to 400": 6, "over 400": 4}, "percent_of_heat_by_branch": {"1": 24, "2": 20, "3": 22, "4": 1, "5": 3, "6": 1, "7 to 18": 29}, "modes_that_carry_the_most_heat": [{"branch": 3, "at": "q = (1/15, 0, 0)", "equivalent_wavevectors": 4, "frequency_cm-1": 21, "speed_km_per_s": 3.9, "lifetime_ps": 45, "percent_of_heat": 2.7}, {"branch": 3, "at": "q = (1/15, 0, 1/9)", "equivalent_wavevectors": 8, "frequency_cm-1": 30, "speed_km_per_s": 3.8, "lifetime_ps": 16, "percent_of_heat": 1.6}, {"branch": 3, "at": "q = (0, 0, 1/9)", "equivalent_wavevectors": 2, "frequency_cm-1": 20, "speed_km_per_s": 3.6, "lifetime_ps": 55, "percent_of_heat": 1.4}, {"branch": 1, "at": "q = (1/15, 0, 1/9)", "equivalent_wavevectors": 8, "frequency_cm-1": 14, "speed_km_per_s": 1.9, "lifetime_ps": 52, "percent_of_heat": 1.3}, {"branch": 3, "at": "q = (1/15, 1/15, 1/9)", "equivalent_wavevectors": 8, "frequency_cm-1": 40, "speed_km_per_s": 4.1, "lifetime_ps": 12, "percent_of_heat": 1.2}, {"branch": 3, "at": "q = (2/15, 1/15, 1/9)", "equivalent_wavevectors": 16, "frequency_cm-1": 55, "speed_km_per_s": 3.7, "lifetime_ps": 8.4, "percent_of_heat": 1.2}, {"branch": 3, "at": "q = (1/15, 1/15, 0)", "equivalent_wavevectors": 4, "frequency_cm-1": 36, "speed_km_per_s": 4.4, "lifetime_ps": 17, "percent_of_heat": 1.1}, {"branch": 1, "at": "q = (1/15, 0, 0)", "equivalent_wavevectors": 4, "frequency_cm-1": 12, "speed_km_per_s": 2.3, "lifetime_ps": 52, "percent_of_heat": 1.1}], "heat_capacity_weighted_anharmonic_linewidth_percent_of_frequency": 2.6, "cubic_forces_at_classical_thermal_displacements_percent_of_harmonic": 14, "four_phonon_percent_of_heat_carrying_phonons_scattering": 8, "tunnelling_percent_of_conductivity": 5}, "structure": {"cell": {"a": 4.082, "c": 6.929}, "sites": [["La", "1a", 0, 0, 0], ["U", "1b", 0.5, 0.5, 0.3555], ["O", "2c", 0.5, 0, 0.18], ["Cl", "1a", 0, 0, 0.5461], ["Cl", "1b", 0.5, 0.5, 0.8105]], "relaxed_in": "r²SCAN+U (U = 1 eV on uranium)", "starting_structure": "a calculated one from the Open Quantum Materials Database"}, "ground_state": {"method": "r²SCAN+U", "program": "dft", "energy_above_hull_meV_per_atom": 0, "magnetic_order": "antiferromagnetic"}, "notes_on_the_results": {"notes": ["The conductivity would be 9% higher without four-phonon scattering, and 1% higher in the relaxation-time approximation.", "Our own correction for the longest sound waves, which phono3py's mesh samples poorly, gives 6% of the conductivity.", "The grains' walls are taken to scatter every phonon. The conductivity in grains includes 0.18 W/(m K) of tunnelling, which was calculated again with the walls' scattering added to the modes' widths. The values by axis within one grain include tunnelling.", "Tunnelling isn't calculated again for the mean values without four-phonon scattering and with one isotope of each element, but is held at 0.17 W/(m K).", "By the fitted force constants, the lowest optical mode at Γ is 97 cm⁻¹, moving the atoms mostly perpendicular to c, with 49% of its kinetic energy on U, 31% on La and 19% on Cl (13% on Cl2); and the lowest mode of the waves that double the cell, at Z, is 38 cm⁻¹, moving the atoms mostly perpendicular to c, with 63% of its kinetic energy on U and 29% on La. Under 40 cm⁻¹ the fit can be off by tens of cm⁻¹, and can hide a weak instability. A mode can be low because its atoms are heavy, so these shares needn't show which atom is held most loosely.", "A separate calculation of its harmonic spectrum, by frozen waves, found no imaginary mode at its own wavevectors."]}, "run_times": {"this_property": ["Drawing of randomly displaced supercells: 1 s on 4 vCPUs (AMD EPYC).", "r²SCAN+U single point, 68 runs (spin-polarised): from 6.6 min (36 atoms, 9 k-points) to 86 min (48 atoms, 2×2×2 k-mesh) on 16 vCPUs (Intel Xeon), summing to 27 h.", "r²SCAN+U single point, 12 runs (60 atoms, 2×2×2 k-mesh, spin-polarised): 17 to 37 min each on 32 vCPUs, summing to 5.2 h.", "r²SCAN+U single point, with its SCF unconverged, 12 runs (60 atoms, 2×2×2 k-mesh, spin-polarised): 7.9 to 34 min each on 16 vCPUs (Intel Xeon), summing to 2.8 h.", "PBEsol+U single point, 9 runs (12 atoms, spin-polarised): from 15 s (32 k-points, light settings) to 88 s (200 k-points) on 4 vCPUs (Intel Xeon), summing to 6.0 min.", "PBEsol+U search for the lowest filling of the orbitals, 2 runs (12 atoms, 16 k-points, spin-polarised, light settings): 9 s to 1.7 min each on 4 vCPUs (Intel Xeon).", "PBEsol+U relaxation (12 atoms, 36 k-points, spin-polarised, 6 steps): 92 s on 4 vCPUs (Intel Xeon).", "PBEsol+U single point with band energies (12 atoms, 200 k-points, bands at 51 k-points, spin-polarised): 49 s on 16 vCPUs (Intel Xeon).", "PBEsol+U single point with band energies (12 atoms, 200 k-points, bands at 25 k-points, spin-polarised): 97 s on 4 vCPUs (Intel Xeon).", "PBEsol+U DFPT permittivity and Born charges with their ground state (12 atoms, 75 k-points, 144-point k-mesh for the field's response in a reduced basis, 384-point k-mesh for the sum of the electric susceptibility, spin-polarised): 4.1 min on 16 vCPUs (Intel Xeon).", "phono3py and FourPhonon, phonon Boltzmann transport with three-phonon scattering and randomly sampled four-phonon processes, after a fit of force constants to given forces (6 atoms, 2,025 three-phonon q-points): 3.5 min on 16 vCPUs (AMD EPYC).", "Together these used 645 vCPU-hours."]}}